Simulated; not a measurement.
{"material": "amorphous Sn₅₈Ga₃₅In₇ oxide", "nominal_atomic_percent": {"Ga": 12.54, "In": 2.51, "O": 64.16, "Sn": 20.79}, "how_its_cells_were_made": "The learned potential PET-MAD-S 1.6 cooled 6 melts of about 100 atoms (starting temperature 3400 to 3800 K) at 75 to 83 K/ps, with its pressure corrected to DFT's, to 45% of their starting temperature, and then to 300 K in a few ps. VASP, in r²SCAN+rVV10 without spin, then relaxed each glass's atoms and volume at 0 K. Springs kept the hot anions from pairing. So fast a quench leaves more disorder than a real glass has, and the composition may really crystallise or unmix.", "cell": "Number 2 of 6. One cell's values scatter about the glass's.", "atoms_in_the_cell": {"Ga": 12, "In": 2, "O": 63, "Sn": 21}, "structure": {"method": "A learned potential's quench, last relaxed in r²SCAN+rVV10 by our DFT code.", "cubic_cell_side_angstrom": 10.638, "positions_angstrom": {"Ga": [[8.51, 8.0, 7.82], [10.08, 2.08, 9.88], [9.25, 6.85, 0.05], [6.51, 3.71, 5.81], [8.48, 4.88, 8.02], [7.25, 1.95, 8.09], [8.59, 1.49, 4.95], [5.72, 9.7, 8.2], [10.18, 0.31, 7.57], [5.44, 3.39, 2.66], [6.42, 0.14, 2.7], [4.01, 4.11, 9.1]], "In": [[2.47, 7.13, 9.55], [10.12, 5.94, 5.24]], "O": [[2.76, 3.02, 8.09], [3.49, 7.21, 7.57], [2.16, 9.08, 8.9], [3.63, 2.59, 2.99], [2.25, 3.13, 5.4], [4.93, 4.79, 1.52], [8.37, 5.58, 3.92], [4.22, 4.8, 6.68], [6.41, 9.01, 9.78], [6.57, 0.35, 7.16], [9.35, 8.57, 0.48], [5.18, 3.17, 10.16], [7.94, 2.64, 6.16], [9.08, 9.6, 8.5], [5.32, 5.52, 9.12], [9.35, 7.71, 6.24], [5.33, 2.25, 5.09], [4.68, 9.35, 6.6], [1.39, 5.54, 6.37], [2.27, 7.73, 2.08], [7.77, 3.82, 9.32], [3.37, 0.82, 6.18], [10.4, 7.58, 3.92], [4.08, 7.23, 0.25], [7.16, 6.61, 0.56], [2.34, 10.33, 3.94], [9.64, 5.25, 1.01], [0.27, 1.94, 6.52], [10.28, 10.04, 3.32], [2.31, 8.0, 5.23], [0.11, 2.81, 0.95], [0.13, 3.72, 9.12], [3.12, 5.41, 3.85], [9.06, 1.62, 8.4], [2.58, 5.06, 9.72], [2.07, 4.77, 1.66], [9.76, 4.55, 6.78], [7.25, 0.34, 4.33], [7.13, 5.3, 6.7], [6.68, 8.07, 7.49], [0.55, 6.61, 10.18], [4.83, 10.41, 3.61], [5.71, 2.96, 7.55], [4.43, 10.07, 1.0], [1.15, 1.86, 3.41], [0.11, 4.48, 3.74], [9.28, 0.83, 0.52], [7.29, 3.81, 1.73], [1.05, 10.09, 6.51], [5.78, 1.66, 1.87], [8.74, 6.51, 8.88], [1.53, 10.55, 1.35], [0.73, 0.85, 9.14], [7.12, 9.61, 1.54], [4.24, 0.2, 9.0], [6.94, 0.93, 9.76], [5.12, 6.86, 5.42], [3.18, 1.63, 0.44], [5.25, 7.27, 2.65], [9.32, 0.01, 5.81], [9.1, 2.16, 3.27], [7.3, 8.3, 4.17], [5.97, 4.47, 4.15]], "Sn": [[6.53, 6.48, 4.01], [1.98, 3.75, 3.41], [2.74, 9.12, 6.91], [3.56, 6.21, 1.97], [10.5, 1.03, 2.09], [5.57, 6.43, 7.36], [9.05, 4.17, 2.61], [3.96, 2.75, 6.5], [1.32, 8.67, 3.44], [6.51, 4.73, 0.06], [5.44, 0.24, 5.46], [8.2, 9.97, 10.37], [3.34, 0.62, 2.36], [5.76, 8.19, 0.87], [3.15, 6.2, 5.67], [9.05, 8.98, 4.67], [2.33, 0.11, 10.03], [5.15, 1.21, 10.57], [1.55, 1.05, 5.27], [0.81, 4.7, 0.12], [0.93, 3.73, 7.24]]}}, "density": {"method": "The volume that VASP's r²SCAN+rVV10 gave after the learned potential's quench.", "known_error": "It was 4% from the measured density (root mean square) in 45 oxide glasses and dense films.", "g_per_cm3": 6.3}, "thermal_conductivity": {"method": "Calculated by the harmonic theory of Allen and Feldman, in r²SCAN+rVV10 without spin, by our plane-wave PAW DFT code. That relaxed the cell's atoms again at its volume, to 0.003 eV/Å, and found its force constants by perturbation theory, at 500 eV and Γ. They were interpolated to 4×4×4 wavevectors, with the long-ranged forces of the Born charges. A mode's diffusivity sums its couplings to the others by the heat flux, and we gave that sum's delta function a Gaussian's standard deviation of 1.1 meV, which is four spacings of the lower half of the modes. The modes have Bose–Einstein statistics, and the structure is frozen at every temperature. Anharmonicity, the long free paths of sound waves, any electrons' heat and a film's interfaces are left out.", "known_error": "It usually reads low, and it failed its check on films. For about 55 bulk oxide glasses at room temperature, it gave a median 0.8 of the measured value, and 0.65 to 1.1 for eight in ten. About a quarter of those were measured as diffusivities, which we multiplied by our own heat capacities. For 19 oxide and nitride films the median was 0.8 too, but that range was 0.5 to 1.6, and it predicted the changes between one laboratory's films no better than assuming none. In–Zn and In–Ga–Zn oxides read 0.45 to 0.75, and no oxide of Hf or Zr could be checked. Other temperatures are nearly unchecked, and the cold values can be much lower still, as Si₃N₄'s was at 100 K.", "at_300_k_w_per_m_k": 0.871, "along_x_y_and_z_at_300_k_w_per_m_k": [0.87, 0.885, 0.859], "by_temperature_w_per_m_k": {"100 K": 0.46, "150 K": 0.623, "200 K": 0.736, "250 K": 0.815, "300 K": 0.871, "400 K": 0.941, "500 K": 0.979, "600 K": 1.0}}, "dielectric_response": {"method": "Perturbation theory in r²SCAN+rVV10 by our DFT code, on a shifted 2×2×2 mesh, with the ions' part from the harmonic modes at Γ. One soft mode can dominate that part in a cell.", "known_error": "These weren't themselves checked against measurements. In 356 oxide cells both constants were a median 2% above those of a method in VASP, whose static constant erred by about 25% against measured oxides. That one was 1.6 to 1.8 times too high for five of nine films with much La or Zr, and only 0.4 to 0.6 of the four highest measured constants, those of Nb₂O₅, SrTa₂O₆, LaLuO₃ and a bismuth borate.", "electronic_dielectric_constant": 4.15, "static_dielectric_constant": 13.9, "mean_born_charges_e": {"Ga": 3.13, "In": 3.38, "O": -2.06, "Sn": 4.08}}, "run_times": ["r²SCAN+rVV10 relaxation, perturbation theory with a field and Allen–Feldman sums in our DFT code (98 atoms): 698 s on 16 vCPUs (AMD EPYC)."]}